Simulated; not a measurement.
{"formula": "Sr2V3O8", "space_group": "C2/m", "property": "effective masses", "method": {"name": "r²SCAN+U without spin–orbit coupling or phonons, as the bare bands' conductivity masses, averaged over each edge's carriers at 300 K", "program": "The DFT code and BoltzTraP2 26.3.1"}, "notes": ["A carrier's mass is the harmonic mean over directions.", "The distance to the next band is the least at one k-point, among the states within 0.1 eV of the edge.", "A density-of-states mass is that of one band with both spins which would hold as many carriers.", "The moments are held in their order, which a real crystal may have lost at 300 K. Another order, even of nearly the same energy, can halve or double a heavy mass.", "These masses can depend strongly on the U, and with the same U two codes differed by a quarter in one of our tests. Real carriers in such a crystal may hop as small polarons, which are left out.", "Coordinates of k are in the reciprocal axes of the conventional cell.", "The remaining notes are on the crystal's structure and ground state.", "r²SCAN+U can choose the wrong magnetic order, or give one to a crystal that really has none.", "A U can give moments to a compound with one d electron that really has none, as it does the metal SrVO₃, and VO₂, whose ions really pair."], "caution": "Some of these results are doubtful; see the notes after them.", "structure": {"cell": {"a": 11.706, "b": 6.298, "c": 4.934, "beta": 110.93}, "sites": [["Sr", "4i", 0.2774, 0, 0.8377], ["V", "2a", 0, 0, 0], ["V", "4h", 0, 0.2707, 0.5], ["O", "4i", 0.096, 0, 0.3867], ["O", "4i", 0.3999, 0, 0.5292], ["O", "8j", 0.0959, 0.2153, 0.8792]], "relaxed_in": "r²SCAN+U (U = 1 eV on V)", "starting_structure": "a guess, made by putting other elements into another crystal's structure, and relaxing or resizing it with learned potentials"}, "values": {"electron_mass_mₑ": 2.8, "electron_masses_by_direction_mₑ": {"at 7° from c": 1.8, "along b": 2.5, "at 7° from the normal to the bc plane": 7.0}, "electron_density_of_states_mass_mₑ": 1.8, "effective_density_of_conduction_states_at_300_K_per_cm3": 6.1e+19, "conduction_bottom_at": "zone-boundary point k = (0, 0, 0.5)", "distance_to_the_next_conduction_band_of_its_spin_eV": 0.33, "distance_to_the_conduction_bottom_of_the_other_spin_eV": 0.68, "hole_mass_mₑ": 8.1, "hole_masses_by_direction_mₑ": {"along b": 3.7, "at 32° from c": 14, "at 32° from the normal to the bc plane": 30}, "hole_density_of_states_mass_mₑ": 9.2, "effective_density_of_valence_states_at_300_K_per_cm3": 7e+20, "valence_top_at": "near k = (0.21, 0.54, 0.08)", "distance_to_the_next_valence_band_of_its_spin_eV": 0.01, "distance_to_the_valence_top_of_the_other_spin_eV": 1.61}, "ground_state": {"method": "r²SCAN+U", "program": "dft", "energy_above_hull_meV_per_atom": 71, "magnetic_order": "ferromagnetic", "kind_of_order_is_decided_in_this_method": false}, "notes_on_the_results": {"notes": ["The valence band comes within 0.02 eV of its top at the zone-boundary point k = (0.5, 0.5, 0) too.", "HSE06 puts the valence top near k = (0, 0.5, 0), so the holes' masses may differ from these.", "The gap of these bands, 1.16 eV, is well under HSE06's, 2.64, but HSE06 can overstate the gaps of such compounds, so either may be the nearer.", "The remaining notes are on the crystal's structure and ground state.", "The magnetic order is undecided, since the lowest states are too close to rank with confidence.", "The gap depends on the order: in r²SCAN+U and on the same k-points, another state, with opposed spins and no net moment, has a gap that is 0.06 eV wider."], "on_the_method": {"known_error": "We have no test on magnets or on bands as narrow as its holes', whose masses depend strongly on the functional and the U, and whose real carriers often hop as small polarons."}}, "run_times": {"this_property": ["r²SCAN+U single point with band energies, 6 runs (13 atoms, 240 k-points, spin-polarised): from 10 s (bands at 67 k-points) to 28 s (bands at 320 k-points) on 16 vCPUs (AMD EPYC), summing to 1.8 min.", "BoltzTraP2, band interpolation and Boltzmann transport (13 atoms, 6 bands, 419 irreducible k-points): 7 s on 4 vCPUs (AMD EPYC).", "Together these used 29 vCPU-minutes."]}}